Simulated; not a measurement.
{"formula": "Li7Sn2", "space_group": "Cmmm", "property": "electric field gradients and quadrupole couplings", "method": {"name": "r²SCAN", "program": "dft", "known_error": "In our tests on 74 crystals, 83 quadrupole couplings of various elements lay typically 10% from the measured ones, and within 25% four times in five, though small ones can be far off."}, "notes": ["The gradients are for atoms at rest. Vzz is the tensor's principal value of largest size. A coupling is the size of eQVzz/h, for the isotope's tabulated quadrupole moment Q (Stone, IAEA, INDC(NDS)-0833, 2021). A site's number counts its element's sites in the structure's order.", "Spin–orbit coupling is left out, which can move the gradients at and beside Sn. In our tests it moved some heavy elements' by next to nothing, and Bi's in Bi₂Se₃ by over half."], "caution": "Some of these results are doubtful; see the notes after them.", "structure": {"cell": {"a": 9.786, "b": 13.825, "c": 4.713}, "sites": [["Li", "2a", 0, 0, 0], ["Li", "2c", 0.5, 0, 0.5], ["Li", "4g", 0.3443, 0, 0], ["Li", "4j", 0, 0.1737, 0.5], ["Li", "8p", 0.186, 0.1582, 0], ["Li", "8q", 0.1576, 0.3399, 0.5], ["Sn", "4h", 0.1617, 0, 0.5], ["Sn", "4i", 0, 0.3186, 0]], "relaxed_in": "r²SCAN", "starting_structure": "a measured one from the Crystallography Open Database"}, "values": {"sites": {"Li1": {"Vzz_1e21_V_per_m2": 0.22, "asymmetry": 0.15, "Vzz_axis": "along b", "isotope": "7Li", "quadrupole_coupling_size_MHz": 0.211, "highest_NQR_line_MHz": 0.106}, "Li2": {"Vzz_1e21_V_per_m2": 0.05, "asymmetry": 0.53, "Vzz_axis": "along a", "isotope": "7Li", "quadrupole_coupling_size_MHz": 0.052, "highest_NQR_line_MHz": 0.027}, "Li3": {"Vzz_1e21_V_per_m2": 0.03}, "Li4": {"Vzz_1e21_V_per_m2": -0.04, "asymmetry": 0.06, "Vzz_axis": "along b", "isotope": "7Li", "quadrupole_coupling_size_MHz": 0.043, "highest_NQR_line_MHz": 0.021}, "Li5": {"Vzz_1e21_V_per_m2": -0.07, "asymmetry": 0.02, "Vzz_axis": "along its bonds to Li and Sn", "isotope": "7Li", "quadrupole_coupling_size_MHz": 0.071, "highest_NQR_line_MHz": 0.035}, "Li6": {"Vzz_1e21_V_per_m2": 0.17, "asymmetry": 0.21, "Vzz_axis": "towards a neighbouring Li", "isotope": "7Li", "quadrupole_coupling_size_MHz": 0.162, "highest_NQR_line_MHz": 0.082}, "Sn1": {"Vzz_1e21_V_per_m2": 17.5, "asymmetry": 0.33}, "Sn2": {"Vzz_1e21_V_per_m2": 4.12, "asymmetry": 0.36}}}, "ground_state": {"method": "r²SCAN", "program": "dft", "energy_above_hull_meV_per_atom": 3, "magnetic_order": "none"}, "notes_on_the_results": {"notes": ["At Sn1 and Sn2, a coarser mesh of k-points may change the gradient by up to a quarter, or by 0.04 × 10²¹ V/m² where it is small.", "At Li3 the asymmetry comes out as 0.66, with Vzz along c, and 7Li's coupling and highest NQR line as 0.03 and 0.016 MHz. Only Vzz is given as a value, and it shows only that the gradient is near zero, since in a metal so small a one may be mostly the k-mesh's noise."]}, "run_times": {"this_property": ["r²SCAN single point with electric field gradients, 2 runs (18 atoms): 10 s (600 k-points) and 10 s (288 k-points) on 16 vCPUs (AMD EPYC)."]}}